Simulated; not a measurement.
{"series": "Crystals of M(iPr-amd)(C5Me5)(CO)2 (iPr-amd is CC(C)N=C(C)[N-]C(C)C; C5Me5 is Cc1c(C)c(C)[c-](C)c1C)", "what_changes": "the metal M, or the crystal's form", "about": "These values are gathered from the members' own records, and the series may have further members that aren't given here. A pair of members is compared in the methods that have both. The methods disagree on it if two put it in opposite orders, each by more than any stated margin, and it's otherwise too close to tell if one is within that margin. Signs are counted likewise. A percentage is null where the mean size is within the margin. Agreement between methods doesn't show that they're right.", "quantities": [{"quantity": "the static energy of sublimation, in kJ/mol", "methods_and_checks": ["Plane-wave PAW DFT in VASP 6.6.1, at 520 eV, without spin–orbit coupling. rev-vdW-DF2 relaxed the crystal, with its cell and in its starting symmetry unless a mode at Γ proved clearly unstable, and the free molecule. r²SCAN-D4, r²SCAN+rVV10 and, in all but the dearest crystals, PBE0-D4 are single points on those structures. The compound is taken to stay this crystal and to evaporate whole: melting, other crystal forms, the loss of a ligand and decomposition weren't calculated, so a value doesn't show that it can be sublimed. In a check against measurements, rev-vdW-DF2 met our marks for enthalpies and temperatures, but missed our mark for changes between like compounds. They're mostly halides, carbonyls, cyclopentadienyls and β-diketonates, with no amide or alkoxide. Some vibrations, single points and gases' shapes were redone after its first scores. On 69 measured crystals the enthalpy's mean error was 13% in rev-vdW-DF2, 13% in r²SCAN-D4, 19% in r²SCAN+rVV10 and 11% in PBE0-D4, with biases of +8%, +3%, +17% and +3%. Part of that is the measurements', as two of one compound differ by 13% on average, in the 39 that have several. In rev-vdW-DF2 the change between 92 like pairs was off by 14 kJ/mol (81% of its mean size), with the right sign in 40 of the 53 changes of 10 kJ/mol or more. On 29, the kelvins at which a measured pressure is reached were off by 8%, 12%, 8% and 12%, in that order of methods, and the pressures by a mean 1.0, 1.6, 1.0 and 1.7 powers of ten. For the 16 metal-organics, hypothetical packings included, log10 of the calculated pressure over the measured one averaged +1.2, +1.9, +0.1 and +2.4, and 9 M(acac)3's entropies of sublimation were 12 to 20% too high, which r²SCAN+rVV10's high enthalpies offset. Hypothetical packings were off by 24% in 25 enthalpies and 15% in 6 temperatures, in rev-vdW-DF2. The worst temperature, ZrBr4's, was off by -44%."], "members": [{"member": "Mo(iPr-amd)(C5Me5)(CO)2 in Pnma, COD 4102989", "rev-vdW-DF2": 129.4, "r²SCAN-D4": 113.5, "r²SCAN+rVV10": 133.0, "PBE0-D4": 107.2}, {"member": "W(iPr-amd)(C5Me5)(CO)2 in P2_12_12_1, COD 4102990", "rev-vdW-DF2": 140.9, "r²SCAN-D4": 125.6, "r²SCAN+rVV10": 147.1, "PBE0-D4": 117.4}], "agreement": {"margin": 2.0, "all methods": {"on_each_member's_sign": {"agree": 2, "disagree": 0}, "on_each_pair's_order": {"agree": 1, "disagree": 0}}, "r²SCAN-D4 against rev-vdW-DF2": {"on_each_member's_sign": {"agree": 2, "disagree": 0}, "on_each_pair's_order": {"agree": 1, "disagree": 0}, "mean_difference": -15.6, "mean_absolute_difference_as_percent_of_the_mean_size": 11.5, "mean_absolute_difference_in_changes_between_members_as_percent_of_their_mean_size": 5.2}, "r²SCAN+rVV10 against rev-vdW-DF2": {"on_each_member's_sign": {"agree": 2, "disagree": 0}, "on_each_pair's_order": {"agree": 1, "disagree": 0}, "mean_difference": 4.9, "mean_absolute_difference_as_percent_of_the_mean_size": 3.6, "mean_absolute_difference_in_changes_between_members_as_percent_of_their_mean_size": 22.6}, "PBE0-D4 against rev-vdW-DF2": {"on_each_member's_sign": {"agree": 2, "disagree": 0}, "on_each_pair's_order": {"agree": 1, "disagree": 0}, "mean_difference": -22.9, "mean_absolute_difference_as_percent_of_the_mean_size": 16.9, "mean_absolute_difference_in_changes_between_members_as_percent_of_their_mean_size": 11.3}}}]}